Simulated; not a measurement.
{"formula": "SrCa2Se3", "space_group": "P-3m1", "property": "band gap under pressure", "method": {"name": "r²SCAN+rVV10, from cells of slightly less and more volume with the shape and atoms relaxed, at 0 K", "program": "dft", "known_error": "In our tests of r²SCAN on nine mostly stiff crystals without moments, the gap's dE/d ln V was on average 1.0 eV from the measured one and its dE/dP 7 meV per GPa, though a soft crystal's error per GPa can be many times that."}, "notes": ["The remaining notes are on the crystal's structure and ground state.", "The gap in r²SCAN+rVV10 is typically 20 to 30% too narrow, by our tests."], "structure": {"cell": {"a": 4.255, "c": 10.437}, "sites": [["Sr", "1a", 0, 0, 0], ["Ca", "2d", "1/3", "2/3", 0.3388], ["Se", "1b", 0, 0, 0.5], ["Se", "2d", "1/3", "2/3", 0.8217]], "relaxed_in": "r²SCAN+rVV10", "starting_structure": "a calculated one from the Open Quantum Materials Database"}, "values": {"gap_slope_with_pressure_meV_per_GPa": -45.2, "gap_slope_with_log_volume_eV": 2.32, "least_direct_gap_slope_with_log_volume_eV": 1.57, "hydrostatic_bulk_modulus_GPa": 51.3}, "ground_state": {"method": "r²SCAN+rVV10", "program": "dft", "energy_above_hull_meV_per_atom": 9, "band_gap_eV": 2.47, "magnetic_order": "none"}, "notes_on_the_results": {"notes": ["With 2% less and more volume (steps of 0.02 in ln V), and the shape and atoms relaxed, the pressure changes by +1.07 and −0.98 GPa, which is a bulk modulus of 51.3 GPa. Each 1% of volume changes a by 0.34% and c by 0.32%.", "The r²SCAN+rVV10 gap changes by −48 meV when squeezed and by +45 meV when stretched, so dE/d ln V is 2.32 eV and dE/dP is −45.2 meV per GPa.", "The least direct gap changes by −33 meV when squeezed and by +30 meV when stretched, so its dE/d ln V is 1.57 eV and its dE/dP is −30.7 meV per GPa."]}, "run_times": {"this_property": ["r²SCAN+rVV10 relaxation in a fixed cell, 5 runs (6 atoms, 243 k-points): from 3 s (1 step) to 7 s (2 steps) on 16 vCPUs (AMD EPYC), summing to 29 s.", "r²SCAN+rVV10 single point with band energies, 3 runs (6 atoms, bands at 34 k-points): from 9 s (72 k-points) to 10 s (81 k-points) on 4 vCPUs (AMD EPYC), summing to 28 s.", "Together these used 9.6 vCPU-minutes."]}}